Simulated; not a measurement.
{"formula": "MgZnTe2", "space_group": "I-42d", "property": "point defect", "of": {"defect": "interstitial Mg"}, "method": {"name": "r²SCAN+rVV10 supercell at one k-point, searched from several starting structures in PBEsol, corrected for its size, and set against HSE06's band edges", "program": "VASP 6.6.1, with our DFT code for the band edges and the permittivity, and pydefect 0.10.1 for the correction", "known_error": "This sort of defect wasn't checked systematically, but donors' levels deeper than 0.1 eV were 0.4 eV from measured ones on average, and anion vacancies' 0.6 eV; formation energies were 0.5 eV off for Schottky and Frenkel pairs, nearly all in halides, and a like calculation of neutral oxygen vacancies was 0.8 eV off."}, "notes": ["Charges from +2 to −2 were calculated, in a supercell of 48 atoms whose images lie 11.7 Å apart. There, at one mean-value k-point, away from Γ, VASP relaxed twelve defect structures with PBEsol, and then, with r²SCAN+rVV10, the best at each charge that the defect held. A relaxation stops, often at its first step in the second functional, once it is predicted to gain under 4 meV more in the first or 8 meV in the second, and that gain is counted. One that runs out of steps may have up to 50 meV left. The size correction (after Kumagai and Oba) uses a static permittivity of 8.6 to 8.7 by axis.", "The remaining notes are on the crystal's structure and ground state.", "The gap in r²SCAN+rVV10 is typically 20 to 30% too narrow, by our tests.", "With spin–orbit coupling a gap in r²SCAN+rVV10 is usually too narrow, so it needn't be nearer the real one than the gap without."], "caution": "Some of these results are doubtful; see the notes after them.", "values": {"host_band_gap_eV": 2.79, "stable_charges": null, "transition_levels": [{"charges": "+2/0", "above_valence_band_eV": null, "below_conduction_band_eV": null}], "formation_energy_with_fermi_level_at_valence_band_top_eV": {"+2": -0.81, "+1": 1.18, "0": null}, "formation_energy_with_fermi_level_in_mid_gap_eV": 1.98, "growth_for_these_energies": {"favours_the_defect": "most", "chemical_potentials_from_elements_at_0_K_eV": {"Mg": -0.99}, "in_equilibrium_with": ["the phases into which the crystal would decompose, in its place", "elemental Zn", "solid MgTe from the Materials Project", "solid ZnTe from the Materials Project"]}, "opposite_growth": {"chemical_potentials_from_elements_at_0_K_eV": {"Mg": -1.97}, "in_equilibrium_with": ["the phases into which the crystal would decompose, in its place", "solid MgTe from the Materials Project", "solid MgTe₂ from the Materials Project"], "adds_to_formation_energy_eV": 0.98}, "capture_of_a_carrier": {"charge_before": 1, "captures": "hole", "zero_phonon_line_eV": 2.0, "relaxation_energy_eV": 0.39, "mean_phonon_energy_meV": null, "huang_rhys_factor": null, "classical_barrier_to_nonradiative_capture_eV": null, "emission_peak_if_radiative_eV": 1.6, "emission_width_at_300_K_eV": 0.34}}, "structure": {"cell": {"a": 6.289, "c": 12.42}, "sites": [["Mg", "4a", 0, 0, 0], ["Zn", "4b", 0, 0, 0.5], ["Te", "8d", 0.2686, 0.25, 0.125]], "relaxed_in": "r²SCAN+rVV10", "starting_structure": "a calculated one from the Alexandria database"}, "ground_state": {"method": "r²SCAN+rVV10", "program": "our DFT code", "energy_above_hull_meV_per_atom": 16, "magnetic_order": "none"}, "notes_on_the_results": {"notes": ["Aligned by the mean electrostatic potential, HSE06's valence-band top lies 0.27 eV below r²SCAN+rVV10's, and its conduction-band bottom 0.09 eV above r²SCAN+rVV10's, whose gap is 2.43 eV with the supercell's settings. These values leave out spin–orbit coupling, which narrows the ground state's gap by 0.26 eV. Unless it is said below, a deep level stays put while those edges move, so its depth changes by that edge's shift.", "At a charge of +2, it has 4 Te at 2.76 Å, 3 Zn at 3.21 to 3.27 Å and 3 Mg at 3.26 to 3.33 Å. At a charge of −1, with one unpaired electron and 35% of the atoms' spin on one Zn, it has 4 Te at 2.77 to 2.82 Å and 1 Zn at 2.80 Å, and one Zn atom has moved 3.0 Å away from it.", "At a charge of 0 it or the atoms near it can rearrange, but the best such structure that was found misses being stable by 0.62 eV where it comes nearest: it has 2 Mg at 2.86 to 2.90 Å, 2 Zn at 2.86 Å and 6 Te at 2.94 to 3.44 Å.", "These energies put the crystal 16 meV per atom above its competing phases of other formulas, which is within the functional's error, so it is taken as level with them, which narrows the chemical potentials' range or fixes them. From its element at 0 K, whatever else that would form, it costs 0.99 eV less.", "At a charge of +1 the defect can capture a hole from the valence-band top, which frees 2.00 eV. The atoms then rearrange, by 25.6 amu^½ Å in mass-weighted distance, and give 0.39 eV to phonons, so the emission peaks at 1.60 eV. Of that relaxation, 0.13 eV is the correction for the cell's size, mostly for the ions' polarisation beyond it. The motion and its forces are only those within the cell. An atom moves by 1.5 Å or more, so that distance is too long if a like site lies nearer. By the forces that set off that motion, the phonons' mean energy is 17 meV, and so the Huang–Rhys factor is 23. That makes the band 0.20 eV wide at half its height in the cold, and 0.34 eV at 300 K. The two states' parabolas cross 1.6 eV up, which is the classical barrier to capture without light. Any error in HSE06's gap passes into these energies. This capture is at the level (+2/+1), 2.00 eV above the valence-band top and 0.79 eV below the conduction-band bottom. That isn't among the levels above, since the state at a charge of +1 misses being stable by 0.04 eV where it comes nearest. In that state, with one unpaired electron and 38% of the atoms' spin on one Mg, it has 2 Zn at 2.87 Å, 6 Te at 2.91 to 3.39 Å and 2 Mg at 2.99 Å. One pair of parabolas doesn't describe so long a move, so the phonons' energy, the Huang–Rhys factor and the barrier can't be trusted. In our tests in GaN, this method's emission peaks were 0.15 to 0.9 eV too low.", "At a charge of −1 the defect has more electrons than its kind usually holds. The extra electrons may be trapped on the host's atoms beside it, and no run shows whether they would be lower if trapped far away.", "The closed shell at a charge of 0 came out unstable beside a stable open one, from whose structure it wasn't started. So a lower form or spin of it may have been missed, and its energy and levels aren't settled. A charge more negative than 0 would be unusual for this defect, and isn't counted. Whether a charge more negative than 0 is stable isn't known, since that turns on an energy that this method can't give.", "These numbers aren't settled, and are only for information. The charges that came out stable are +2 and −1. With the Fermi level at the valence-band top, the formation energy came out at 3.71 eV at a charge of 0, 5.05 eV at −1 and 8.58 eV at −2. Counted from the valence-band top, the runs put the level (+2/−1) at 1.96 eV.", "With the Fermi level less than 0.41 eV above the valence-band top its energy is below zero, so it would form until it had pushed the Fermi level back.", "Only its likeliest places were calculated, so a lower one may have been missed. At a charge of −1 it has pushed one Zn so far that it may have taken that atom's site, and left that atom as the interstitial. The two may then cost less apart. Only the nearest neighbours are listed, so longer bonds may be left out. HSE06 often makes so wide a gap too narrow, by a few tenths of an eV or, in the widest, by over 2 eV, so levels may lie further from one edge or both than is given, and one just inside the true gap may be missed. The edges' error also passes into the formation energies of charged states, and of those with a shallow or localised carrier."]}, "run_times": {"this_property": ["Our DFT code, r²SCAN single point, 2 runs (8 atoms): 8 s (36 k-points) and 10 s (147 k-points) on 4 vCPUs (AMD EPYC).", "Our DFT code, r²SCAN single point with band energies, 3 runs (8 atoms): from 8 s (36 k-points, bands at 3 k-points) to 14 s (36 k-points, bands at 39 k-points) on 4 vCPUs (AMD EPYC), summing to 34 s.", "Our DFT code, HSE06 single point with band energies (8 atoms, 75 k-points, bands at 3 k-points): 77 s on 16 vCPUs (AMD EPYC).", "Our DFT code, r²SCAN DFPT Γ-point phonons, permittivity and Born charges with their ground state (8 atoms, 75 k-points, further k-points of its own for the field's response): 46 s on 16 vCPUs (AMD EPYC).", "pydefect, finite-size charge corrections, 15 runs: 2 to 3 s each on 4 vCPUs, summing to 31 s.", "Its runs, timed or not, include those on the perfect crystal, and any on an element, but not those behind its hull of competing phases."]}}